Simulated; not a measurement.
{"formula": "ZnMo2O7", "space_group": "P2_1", "property": "refractive index and optical absorption", "method": {"name": "r²SCAN by independent particles, moved to HSE06's gap, without excitons, local fields, phonons or spin–orbit coupling", "program": "dft", "known_error": "In our tests on 54 crystals with direct gaps over 1.2 eV, it missed the refractive index measured below the gap by 3% on average, while Abbe numbers were about a quarter too high, and absorption near the edge was often only half the measured."}, "notes": ["The onsets share the error of HSE06's gap. In our tests on 35 oxides of early transition metals to which it gave over 4 eV, HSE06's gap was always wider than the measured one, mostly an edge of absorption, by 1.0 eV on average.", "Coordinates of k are in the reciprocal axes of the conventional cell.", "The remaining notes are on the crystal's structure and ground state.", "In a wide-gap oxide of Ti, V, Nb, Ta, Mo or W, the gap in r²SCAN is typically 0 to 15% below the measured edge of absorption, by our tests."], "caution": "The crystal's structure or ground state is in some doubt; see the notes after the results.", "structure": {"cell": {"a": 5.3, "b": 8.853, "c": 7.754, "beta": 84.66}, "sites": [["Zn", "2a", 0.1483, 0, 0.4005], ["Mo", "2a", 0.3242, 0.476, 0.8881], ["Mo", "2a", 0.3854, 0.6163, 0.3374], ["O", "2a", 0.0241, 0.5057, 0.818], ["O", "2a", 0.1964, 0.4897, 0.4641], ["O", "2a", 0.2551, 0.7885, 0.41], ["O", "2a", 0.3096, 0.0887, 0.6004], ["O", "2a", 0.4025, 0.2865, 0.8656], ["O", "2a", 0.3252, 0.5358, 0.1174], ["O", "2a", 0.4564, 0.0777, 0.2461]], "relaxed_in": "r²SCAN", "starting_structure": "a calculated one from the Alexandria database"}, "values": {"refractive_index_at_long_wavelengths": 1.87, "electronic_permittivity": 3.5, "refractive_index_at_589_nm": 1.92, "refractive_index_at_589_nm_by_polarisation": {"at 3° from c": 1.87, "along b": 1.93, "nearly perpendicular to the bc plane": 1.96}, "birefringence_at_long_wavelengths": 0.091, "birefringence_at_589_nm": 0.098, "abbe_number": 25, "onset_of_direct_absorption_at_1_per_μm_eV": 4.89, "onset_above_band_gap_eV": 0.04, "onset_of_direct_absorption_at_10_per_μm_eV": 5.11, "direct_absorption_at_589_nm_per_μm": 0, "efficiency_of_an_ideal_solar_cell_0.5_μm_thick_by_direct_absorption_percent": 0.0}, "ground_state": {"method": "r²SCAN", "program": "dft", "energy_above_hull_meV_per_atom": 52, "magnetic_order": "none"}, "notes_on_the_results": {"notes": ["Every transition is moved up by 1.19 eV, which makes the least direct gap 4.85 eV, as in HSE06. That is also its band gap.", "The transition across r²SCAN's least direct gap, at the zone-boundary point k = (0.5, 0, 0), is weak: its Kane energy 2|p|²/m is 0.13 eV, as a mean over polarisations. The first transition at that point whose mean Kane energy is 1 eV or more lies 0.65 eV higher.", "Some polarisation reaches 1 per μm at 4.85 eV, and at 5.00 eV all of them do, a spread of 0.15 eV. The first polarisation lies at 23° from a and the last nearly perpendicular to the ab plane, 75° apart.", "Up to 12 eV, the mean ε₂, smoothed, has peaks of 5.7 at 6.7 eV, 4.0 at 8.5 eV and 2.6 at 11.4 eV.", "The remaining notes are on the crystal's structure and ground state.", "The crystal's relaxation moved far from the starting structure."]}, "run_times": {"this_property": ["HSE06 single point with band energies (20 atoms, 20 k-points, bands at 4 k-points): 1.7 min on 16 vCPUs (AMD EPYC).", "r²SCAN single point with independent-particle optics, 2 runs (20 atoms, 48 k-points): 54 s (1 k-point for the optics, 59 empty bands) and 9.0 min (92 empty bands) on 4 vCPUs (AMD EPYC).", "Together these used 67 vCPU-minutes."]}}